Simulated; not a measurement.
{"formula": "Ba2Ni2Zn7", "space_group": "P-1", "property": "relaxed structure and formation energy", "method": {"name": "r²SCAN", "program": "dft", "known_error": "On alloys and other crystals with few anions or none in our tests, it missed measured formation enthalpies by 0.05 eV per atom and volumes by 1.5% on average. Its competing phases and elements may have used any of our builds. Put on one zero, their energies agreed within 0.13 meV per atom in nine of ten, but about one magnetic run in fifty ended in another state."}, "notes": ["A learned potential took the relaxation's first steps, and DFT finished it. No distortion of lower symmetry was looked for, except any that an order of spins or orbitals brings, so the crystal may be unstable against one.", "The hull is built from a list of measured and predicted phases of these elements, in the same method. Most of those were relaxed by a learned potential and then loosely by DFT, which in a few left the potential's cell as it was.", "In our tests the cohesive energies of 22 transition metals missed by 0.4 eV per atom on average, and a compound carries its elements' errors in proportion.", "The states at the Fermi level are averaged over about 0.1 eV.", "A label such as Zn1 counts that element's sites, in the structure's order.", "The formation energy is relative to bcc Ba, ferromagnetic fcc Ni and hcp Zn.", "Our list of phases has no other structure of this formula, so none was compared."], "values": {"formation_energy_eV_per_atom": -0.177, "energy_above_hull_meV_per_atom": 66, "cohesive_energy_eV_per_atom": 2.33, "band_gap_eV": 0.0, "states_at_fermi_level_per_eV_per_atom": 0.44, "unenhanced_sommerfeld_coefficient_mJ_per_K2_per_mol_of_atoms": 1.05, "density_g_per_cm3": 6.25, "volume_Å3_per_atom": 20.52, "magnetic_order": "none", "dimensions_of_bonding": 3, "is_polar": false, "nearest_neighbours_Å": {"Ni–Zn": 2.32, "Ba–Zn": 3.22}, "neighbours": {"Ba": "14 Zn at 3.22 to 3.83 Å and 1 Ni at 3.36 Å", "Ni": "7 Zn at 2.32 to 2.56 Å, 1 Ni at 2.56 Å and 1 Ba at 3.36 Å", "Zn1": "2 Ni at 2.46 Å, 2 Zn at 2.61 Å and 4 Ba (2 at 3.33 and 2 at 3.41 Å) [2 more Zn at 3.39 Å]", "Zn2": "2 Ni at 2.47 and 2.48 Å, 3 Zn (1 at 2.52, 1 at 2.58 and 1 at 2.63 Å) and 4 Ba at 3.22 to 3.75 Å [2 more Zn at 3.44 to 3.51 Å]", "Zn3": "1 Ni at 2.32 Å, 4 Zn at 2.46 to 2.82 Å and 4 Ba at 3.34 to 3.53 Å [1 more Zn at 3.39 Å]", "Zn4": "3 Ni (1 at 2.44, 1 at 2.55 and 1 at 2.56 Å), 3 Zn (1 at 2.59, 1 at 2.63 and 1 at 2.82 Å) and 4 Ba at 3.38 to 3.83 Å [4 more Zn at 3.39 to 3.51 Å]"}, "lowest_mixture_of_other_formulas": [{"formula": "BaNi2Zn3", "space_group": "Cmcm", "share_of_atoms": 0.545, "formation_energy_eV_per_atom": -0.235, "structure_is_from": "OQMD"}, {"formula": "BaZn5", "space_group": "Cmcm", "share_of_atoms": 0.39, "formation_energy_eV_per_atom": -0.26, "structure_is_from": "the Materials Project"}, {"formula": "Ba2Zn3", "space_group": "Immm", "share_of_atoms": 0.065, "formation_energy_eV_per_atom": -0.215, "structure_is_from": "Alexandria"}], "energy_above_that_mixture_meV_per_atom": 66}, "structure": {"cell": {"a": 4.856, "b": 6.79, "c": 7.048, "alpha": 103.46, "beta": 92.44, "gamma": 90.34}, "sites": [["Ba", "2i", 0.496, 0.6748, 0.7941], ["Ni", "2i", 0.1152, 0.9714, 0.3363], ["Zn", "1a", 0, 0, 0], ["Zn", "2i", 0.0044, 0.3158, 0.5191], ["Zn", "2i", 0.0123, 0.6642, 0.12], ["Zn", "2i", 0.3966, 0.1131, 0.6536]], "relaxed_in": "r²SCAN", "before_relaxation": {"source": "a calculated one from the Alexandria database", "space_group": "P-1", "cell": {"a": 4.876, "b": 6.906, "c": 7.167, "alpha": 103.1, "beta": 92.14, "gamma": 91.78}, "sites": [["Ba", "2i", 0.4976, 0.6764, 0.7927], ["Ni", "2i", 0.1092, 0.9755, 0.337], ["Zn", "1a", 0, 0, 0], ["Zn", "2i", 0.002, 0.3166, 0.5195], ["Zn", "2i", 0.0169, 0.6642, 0.1199], ["Zn", "2i", 0.4044, 0.1178, 0.6558]]}}, "notes_on_the_results": {"notes": ["No lower state came from starting with parallel or opposed spins."]}, "run_times": {"relaxation_and_ground_state": ["The learned potential PET-OMat, first guess at the structure, which DFT may not use (11 atoms): 9 s on 4 vCPUs (AMD EPYC).", "r²SCAN single point (11 atoms, 48 k-points, spin-polarised): 23 s on 4 vCPUs (AMD EPYC).", "r²SCAN single point, 13 runs: from 6 s (11 atoms, 160 k-points, light settings) to 37 s (22 atoms, 80 k-points, spin-polarised, light settings) on 16 vCPUs, summing to 3.4 min.", "r²SCAN relaxation (11 atoms, 192 k-points, 6 steps): 21 s on 16 vCPUs (AMD EPYC).", "r²SCAN single point with band energies (11 atoms, 192 k-points, bands at 524 k-points): 28 s on 16 vCPUs (AMD EPYC).", "Together these used 69 vCPU-minutes."]}}